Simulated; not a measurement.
{"formula": "Tl3Pb2CeTe6", "space_group": "C2/m", "property": "relaxed structure and formation energy", "method": {"name": "r²SCAN+rVV10", "program": "dft", "known_error": "On compounds with a large volume per atom in our tests, it missed measured formation enthalpies by 0.06 eV per atom and volumes by 1.7% on average. Its competing phases and elements may have used any of our builds. Put on one zero, their energies agreed within 0.13 meV per atom in nine of ten, but about one magnetic run in fifty ended in another state."}, "notes": ["A learned potential took the relaxation's first steps, and DFT finished it. No distortion of lower symmetry was looked for, except any that an order of spins or orbitals brings, so the crystal may be unstable against one.", "The values with spin–orbit coupling rest on a further run, with no atom moved. All the others leave it out. In our tests on four compounds of Pb, formation energies lay 0.12 eV per atom below measured enthalpies on average without the coupling, and 0.03 below with it.", "The hull is built from a list of measured and predicted phases of these elements, in the same method. Most of those were relaxed by a learned potential and then loosely by DFT, which in a few left the potential's cell as it was.", "Without spin–orbit coupling, which lowers free atoms of Tl, Pb, Bi and Po, the cohesive energy is too high.", "The states at the Fermi level are averaged over about 0.1 eV.", "A label such as Tl1 counts that element's sites, in the structure's order.", "The formation energy is relative to hcp Tl, fcc Pb, fcc Ce and trigonal Te.", "Our list of phases has no other structure of this formula, so none was compared.", "r²SCAN leaves the 4f electron of trivalent Ce at the Fermi level, which can make an insulator a metal. A partly filled 4f shell has several states in r²SCAN, and a calculation can end in one that is up to 0.1 eV per atom above the lowest."], "values": {"formation_energy_eV_per_atom": -0.626, "energy_above_hull_meV_per_atom": 57, "cohesive_energy_eV_per_atom": 3.35, "band_gap_eV": 0.0, "states_at_fermi_level_per_eV_per_atom": 0.61, "unenhanced_sommerfeld_coefficient_mJ_per_K2_per_mol_of_atoms": 1.45, "density_g_per_cm3": 7.72, "volume_Å3_per_atom": 34.68, "magnetic_order": "none", "formation_energy_with_spin_orbit_eV_per_atom": -0.575, "band_gap_with_spin_orbit_eV": 0.0, "states_at_fermi_level_with_spin_orbit_per_eV_per_atom": 0.63, "dimensions_of_bonding": 3, "is_polar": false, "nearest_neighbours_Å": {"Ce–Te": 3.08, "Pb–Te": 3.22, "Tl–Te": 3.31}, "neighbours": {"Tl1": "6 Te (4 at 3.31 and 2 at 3.43 Å) [TlTe₆ octahedron, angles 83 to 97°]", "Tl2": "6 Te (2 at 3.31, 2 at 3.32 and 2 at 3.39 Å) [TlTe₆ octahedron, angles 82 to 96°]", "Pb": "6 Te (2 at 3.22 and 4 at 3.24 Å) [PbTe₆ octahedron, angles 84 to 93°]", "Ce": "6 Te (4 at 3.08 and 2 at 3.11 Å) [CeTe₆ octahedron]", "Te1": "1 Ce at 3.11 Å, 2 Pb at 3.24 Å and 3 Tl (2 at 3.31 and 1 at 3.43 Å)", "Te2": "1 Ce at 3.08 Å, 2 Pb at 3.22 and 3.24 Å and 3 Tl (1 at 3.31, 1 at 3.32 and 1 at 3.39 Å)"}, "lowest_mixture_of_other_formulas": [{"formula": "Tl4PbTe3", "space_group": "I4/mcm", "share_of_atoms": 0.5, "formation_energy_eV_per_atom": -0.394, "structure_is_from": "the Materials Project"}, {"formula": "PbTe", "space_group": "Fm-3m", "share_of_atoms": 0.208, "formation_energy_eV_per_atom": -0.489, "structure_is_from": "the Materials Project"}, {"formula": "CeTe3", "space_group": "Cmcm", "share_of_atoms": 0.182, "formation_energy_eV_per_atom": -1.173, "structure_is_from": "the Materials Project"}, {"formula": "Ce10Te19", "space_group": "P4_2/n", "share_of_atoms": 0.11, "formation_energy_eV_per_atom": -1.563, "structure_is_from": "the Materials Project"}], "energy_above_that_mixture_meV_per_atom": 57}, "structure": {"cell": {"a": 7.938, "b": 13.711, "c": 8.096, "beta": 109.18}, "sites": [["Tl", "2a", 0, 0, 0], ["Tl", "4g", 0, 0.328, 0], ["Pb", "4h", 0, 0.1643, 0.5], ["Ce", "2d", 0, 0.5, 0.5], ["Te", "4i", 0.2627, 0, 0.7379], ["Te", "8j", 0.2362, 0.3398, 0.7295]], "relaxed_in": "r²SCAN+rVV10", "before_relaxation": {"source": "a calculated one from the Alexandria database", "space_group": "C2/m", "cell": {"a": 8.047, "b": 13.908, "c": 8.205, "beta": 108.91}, "sites": [["Tl", "2a", 0, 0, 0], ["Tl", "4g", 0, 0.3291, 0], ["Pb", "4h", 0, 0.1648, 0.5], ["Ce", "2d", 0, 0.5, 0.5], ["Te", "4i", 0.2618, 0, 0.7334], ["Te", "8j", 0.2336, 0.3408, 0.7262]]}}, "notes_on_the_results": {"notes": ["Through its 6 Te, each Tl shares edges with 6 Tl, 4 Pb and 2 Ce, and corners with 4 Pb and 2 Ce. Through its 6 Te, Pb shares edges with 6 Tl, 3 Pb and 3 Ce, and corners with 6 Tl. Through its 6 Te, Ce shares edges with 6 Tl and 6 Pb, and corners with 6 Tl.", "No lower state came from starting with parallel or opposed spins. The first, coarse run had moments, which died in the relaxation."]}, "run_times": {"relaxation_and_ground_state": ["The learned potential PET-MAD, first guess at the structure, which DFT may not use (12 atoms): 16 s on 4 vCPUs (AMD EPYC).", "r²SCAN+rVV10 single point (12 atoms, 3×3×3 k-mesh, spin-polarised): 48 s on 4 vCPUs (Intel Xeon).", "r²SCAN+rVV10 single point, 10 runs (light settings): from 11 s (12 atoms, 84 k-points) to 42 s (24 atoms, 48 k-points, spin-polarised) on 16 vCPUs (Intel Xeon), summing to 3.8 min.", "r²SCAN+rVV10 relaxation, 3 runs (12 atoms): from 46 s (240 k-points, 4 steps) to 70 s (100 k-points, spin-polarised, 7 steps) on 16 vCPUs (Intel Xeon), summing to 2.9 min.", "r²SCAN+rVV10 single point with band energies (12 atoms, 5×5×5 k-mesh, bands at 193 k-points): 24 s on 16 vCPUs (Intel Xeon).", "r²SCAN+rVV10 single point with density of states (12 atoms, 60 k-points, 480-point k-mesh for the density of states): 27 s on 16 vCPUs (Intel Xeon).", "r²SCAN+rVV10+SOC single point with density of states (12 atoms, 60 k-points, 480-point k-mesh for the density of states): 1.8 min on 16 vCPUs (Intel Xeon).", "Together these used 2.6 vCPU-hours."]}}